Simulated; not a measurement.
{"formula": "FrSc(SeO4)2", "space_group": "P-3", "property": "point defect", "of": {"defect": "Ba on Fr's site"}, "method": {"name": "r²SCAN supercell at one k-point, searched from several starting structures in PBEsol, corrected for its size, and set against HSE06's band edges", "program": "VASP 6.6.1, with our DFT code for the band edges and the permittivity, and pydefect 0.10.1 for the correction", "known_error": "Twenty donors' levels were 0.15 eV from measured ones on average, but the seven deeper than 0.1 eV were 0.4 off and the worst 1.4; formation energies were 0.5 eV off for Schottky and Frenkel pairs, nearly all in halides, and a like calculation of neutral oxygen vacancies was 0.8 eV off."}, "notes": ["Charges from +1 to −1 were calculated, in a supercell of 48 atoms whose images lie 10.5 Å apart. There, at one mean-value k-point, away from Γ, VASP relaxed twelve defect structures with PBEsol, and then, with r²SCAN, the best at each charge that the defect held. A relaxation stops, often at its first step in the second functional, once it is predicted to gain under 4 meV more in the first or 8 meV in the second, and that gain is counted. One that runs out of steps may have up to 50 meV left. The size correction (after Kumagai and Oba) uses a static permittivity of 7.2 to 7.3 by axis.", "The band edges are HSE06's, by our DFT code, 6.2 eV apart. Aligned by the mean electrostatic potential, HSE06's valence-band top lies 0.83 eV below r²SCAN's, and its conduction-band bottom 0.55 eV above r²SCAN's, whose gap is 4.83 eV with the supercell's settings. These values leave out spin–orbit coupling, which narrows the ground state's gap by 0.04 eV. Unless it is said below, a deep level stays put while those edges move, so its depth changes by that edge's shift.", "Only the nearest neighbours are listed, so longer bonds may be left out.", "The remaining notes are on the crystal's structure and ground state.", "Nearly all the compounds of Fr from which the hull is built are copies of like elements' compounds, so a missing competing phase is likelier than usual.", "The gap in r²SCAN is typically 20 to 30% too narrow, by our tests."], "caution": "Some of these results are doubtful; see the notes after them.", "values": {"stable_charges": null, "transition_levels": null, "formation_energy_with_fermi_level_at_valence_band_top_eV": null, "formation_energy_with_fermi_level_in_mid_gap_eV": null}, "structure": {"cell": {"a": 5.263, "c": 9.144}, "sites": [["Fr", "1a", 0, 0, 0], ["Sc", "1b", 0, 0, 0.5], ["Se", "2d", "1/3", "2/3", 0.304], ["O", "2d", "1/3", "2/3", 0.1271], ["O", "6g", 0.0678, 0.3486, 0.3646]], "relaxed_in": "r²SCAN", "starting_structure": "a guess, made by putting other elements into another crystal's structure, with its cell estimated from like compounds, by learned potentials and a fit to DFT's volumes"}, "ground_state": {"method": "r²SCAN", "program": "our DFT code", "energy_above_hull_meV_per_atom": 0, "magnetic_order": "none"}, "notes_on_the_results": {"notes": ["The defect's levels aren't settled, since at a charge of −1 the whole cell rearranged. Started from the same rearrangement, the perfect supercell gains nothing that matters in PBEsol, so the rearrangement is the defect's own, and reaches too far for this cell.", "The study goes on without counting those runs of the defect, so none of the numbers below is settled. As the Fermi level rises through the gap, the defect's charge goes from +1 to 0, then −1. (+1/0) lies 3.99 eV above the valence-band top and 2.22 eV below the conduction-band bottom: its electron traps itself on and around one O (one with 1 Sc and 1 Se neighbours). That comes from the closed shell's own orbital, counted from the band edge, which avoids the self-interaction that spreads such a carrier. This level moves with that edge, so HSE06's shift is no part of its depth. In our tests an electron that spreads this far over its neighbours came out up to 1 eV deeper than in HSE06, where that charge often wasn't stable. (0/−1) isn't settled: it comes out 4.32 eV above the valence-band top and 1.90 eV below the conduction-band bottom, but would move towards the trapped electron's level by as much as that one is too deep. The crossing (+1/−1) doesn't depend on that, and lies 4.16 eV above the valence-band top. A missing state could only deepen the donor level.", "At a charge of +1, it has 8 O at 2.76 to 3.89 Å, where Fr had 12 O at 3.25 to 3.74 Å (of which 4 O are now 4.00 to 4.14 Å away). At a charge of −1, it has 8 O at 2.53 to 3.83 Å, where Fr had 12 O at 3.25 to 3.74 Å (of which 4 O are now 4.14 to 4.57 Å away), and lies 0.4 Å off the site, and 2 O atoms have moved 1.0 to 1.3 Å off their sites. At a charge of 0 the defect has the trapped electron. 26% of its orbital is on one O, with 40% in all on three more O and 24% on one Se nearby. The first O's bond to Se, of 1.65 Å, lengthens by 0.24 Å, and its bond to Sc, of 2.08 Å, shortens by 0.07 Å. The angle between those two bonds closes from 148° to 129°.", "Formation energy, not settled: 1.07 eV with the Fermi level in mid-gap (−2.04 eV at the valence-band top and 0.06 eV at the conduction-band bottom), with chemical potentials, counted from the elements at 0 K, of −7.60 eV for Ba and −3.61 eV for Fr, in equilibrium with solid BaSeO₄ from the Materials Project, solid Sc₂O₂(SeO₃) from OQMD, solid BaSc₂(SeO₃)₄ from OQMD and solid FrSc(SeO₃)₂ (structure by analogy). By these energies the crystal can't form from O₂ at 1000 K and 1 bar (−1.10 eV for O), so the growth that needs the least of that gas is taken, whether or not it is the best. Where the energy is below zero, the defect would form until it had moved the Fermi level.", "At a charge of 0 the defect can capture a hole from the valence-band top, which frees 3.99 eV. Its luminescence isn't settled, since its levels aren't, so these numbers are only for information. The atoms then move, by 7.6 amu^½ Å in mass-weighted distance, and give 2.40 eV to phonons, so the emission peaks at 1.60 eV. Of that relaxation, 0.37 eV is the correction for the cell's size, mostly for the ions' polarisation beyond it. The motion and its forces are only those within the cell. By the forces that set off that motion, the phonons' mean energy is 49 meV, and so the Huang–Rhys factor is 49. That makes the band 0.81 eV wide at half its height in the cold, and 0.94 eV at 300 K. The two states' parabolas cross 0.27 eV up, which is the classical barrier to capture without light. Any error in HSE06's gap passes into these energies.", "At a charge of −1 at least one starting structure didn't settle, or rearranged the whole cell, and is left out.", "These further numbers aren't settled. Another state at a charge of −1 isn't counted, since the whole cell rearranged. If it is counted, then by r²SCAN's own states, at +1, 0 and −1, without the trapped one, (+1/−1) lies 2.57 eV below the conduction-band bottom."]}, "run_times": {"this_property": ["Our DFT code, r²SCAN single point (12 atoms, 48 k-points): 10 s on 4 vCPUs (Intel Xeon).", "Our DFT code, HSE06 single point (12 atoms, 32 k-points): 19 s on 16 vCPUs (AMD EPYC).", "Our DFT code, r²SCAN single point with band energies (12 atoms, 144 k-points, bands at 4 k-points): 18 s on 4 vCPUs (Intel Xeon).", "Our DFT code, r²SCAN DFPT Γ-point phonons, permittivity and Born charges with their ground state (12 atoms, 48 k-points, 4×4×4 k-mesh for the field's response in a reduced basis, 128-point k-mesh for the sum of the electric susceptibility): 4.0 min on 16 vCPUs (Intel Xeon).", "pydefect, finite-size charge corrections, 20 runs: 2 to 4 s each on 4 vCPUs, summing to 42 s.", "Its runs, timed or not, include those on the perfect crystal, and any on an element, but not those behind its hull of competing phases."]}}